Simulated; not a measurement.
{"formula": "CaZrO3", "space_group": "Pm-3m", "property": "relaxed structure and ground state", "method": {"name": "PBE+D3", "program": "dft", "in_general": "The crystal is relaxed with density functional theory in a plane-wave PAW code, using PBE+D3, with spin. That is PBE, a GGA functional, with the D3(BJ) correction for dispersion forces. DFT starts from a learned potential's guess (PET-MAD or PET-OMat) where that lies near the starting structure, and from the starting structure too where the guess goes far. A few collinear magnetic orders are tried wherever a moment survives, and the relaxation keeps the starting symmetry unless such an order lowers it. All this is at 0 K, for perfectly ordered crystals, without zero-point energy, spin–orbit coupling or a Hubbard U."}, "values": {"volume_Å3_per_atom": 13.92, "density_g_per_cm3": 4.28, "formation_energy_eV_per_atom": -3.188, "band_gap_eV": 3.35, "least_direct_gap_eV": 3.65, "magnetic_order": "none"}, "structure": {"cell": {"a": 4.114}, "sites": [["Ca", "1a", 0, 0, 0], ["Zr", "1b", 0.5, 0.5, 0.5], ["O", "3c", 0, 0.5, 0.5]], "relaxed_in": "PBE+D3", "starting_structure": "a calculated one from the Materials Project", "before_relaxation": {"space_group": "Pm-3m", "cell": {"a": 4.137}, "sites": [["Ca", "1a", 0, 0, 0], ["Zr", "1b", 0.5, 0.5, 0.5], ["O", "3c", 0, 0.5, 0.5]]}}, "notes_on_the_results": {"notes": ["Relaxed CaZrO₃: space group Pm-3m, 5 atoms in the primitive cell, 13.92 Å³ per atom, 4.28 g/cm³", "Neighbours: Ca has 12 O at 2.91 Å [CaO₁₂ cuboctahedron]. Zr has 6 O at 2.06 Å [ZrO₆ octahedron]. O has 2 Zr at 2.06 Å (180° apart) and 4 Ca at 2.91 Å. The shortest Ca–Zr distance is 3.56 Å.", "Formation energy: −3.188 eV per atom, from fcc Ca (space group Fm-3m), hcp Zr (space group P6_3/mmc) and O₂ molecules.", "Magnetism: no moments survive from a start with parallel spins.", "Band gap (PBE+D3): 3.35 eV, indirect, from R to Γ. The least direct gap is 3.65 eV, at Γ."], "on_the_method": {"caveats": ["At room temperature the crystal is orthorhombic, so a measurement may be of that form and not of this one."]}}, "run_times": {"this_calculation": ["The learned potential PET-MAD, first guess at the structure, which DFT may not use (5 atoms): 21 s on 4 vCPUs (AMD EPYC).", "PBE+D3 single point, 2 runs (5 atoms): 6 s (128 k-points, spin-polarised) and 6 s (9×9×9 k-mesh) on 4 vCPUs (Intel Xeon).", "PBE+D3 relaxation (5 atoms, 128 k-points, 4 steps): 8 s on 4 vCPUs (Intel Xeon).", "PBE+D3 single point with band energies, 2 runs (5 atoms, 128 k-points): 5 s (bands at 4 k-points) and 6 s (bands at 49 k-points) on 4 vCPUs (Intel Xeon).", "s-dftd3, D3 dispersion energies at several volumes (5 atoms): 2 s on 4 vCPUs (AMD EPYC).", "Together these used 3.6 vCPU-minutes."]}}